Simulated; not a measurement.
{"material": "amorphous Ca₂Sc₂O₅ on GaN", "family": "amorphous insulators on GaN and silicon carbide", "design": {"channel": "GaN", "host": "Ca", "guest": "Sc", "share": 0.5, "nitrogen": 0}, "what": "one periodic stack of amorphous Ca₂Sc₂O₅ and GaN(0001), with two interfaces", "formula": "Ca26Ga120Sc26H18N120O74", "method": "Quenched from the melt with the learned potential PET-MAD, and partly relaxed in r²SCAN with the channel's inner planes held. The barriers use this stack's line-up, HSE06 edges for the channel, and dielectric-dependent PBE0 edges for the vibrating glass. The channel is two mirrored halves, whose backs are capped with hydrogen and face each other across a gap.", "check_against_measurements": {"summary": "Barriers for holes were compared with 18 photoemission values from three groups, mostly of simple oxides on GaN. A change of insulator within one group's values was 0.63 eV off, against 1.03 eV for predicting no change, but among the metal oxides alone it was hardly better than predicting no change. Barriers for electrons failed the same check (1.6 eV off, no better than no change), and oxynitrides, the interface's own dipole and the other properties are unchecked.", "properties": {"barrier for holes": {"bar": "missed, with an error in a change of 0.63 eV, where 0.5 was allowed and predicting no change gives 1.03", "least_change_taken_as_resolved": "0.65 eV"}}, "failed": {"barrier for electrons": "an error in a change of 1.63 eV, against a bar of 0.50 and 1.60 for predicting no change"}}, "known_limit": "Against 12 measured cases on GaN and SiC, ten of this method's conduction edges were within about 0.8 eV, as often high as low. MgO's was about 3 eV too low, and that of an oxide of Al and Ti 1.5 eV too high. So a change in the barrier for electrons between insulators was no better than predicting none.", "caveats": ["By our own rule, a cell is partly crystallised if its cations' strongest Bragg peak is over half a perfect crystal's. Glassy ones have 0.15 to 0.4 of it, and some lie between.", "The hybrid's gaps of these glasses can miss those of real films by about 2 eV either way. Silica's is 9.9 eV against a measured 8.9 (Afanas'ev and Stesmans, 2000), and MgO's barriers on GaN are 2.3 eV for holes and 0.1 for electrons, against a measured 1.2 and 2.8 (Supardan and colleagues, 2019)."], "quench_ps": 13.8, "partly_crystallised": false, "strongest_bragg_peak_of_the_cations": 0.374, "barriers_ev": {"electrons": 1.43, "holes": 1.066}, "r2scan_gap_at_one_k_point_ev": 2.155, "largest_force_left_ev_angstrom": 0.438, "structure_from_learned_potential": {"lattice_angstrom": [[9.567, 5.524, 0.0], [-9.567, 5.524, 0.0], [0.0, 0.0, 48.772]], "sites_fractional": [["Ga", 0.0037, 0.5002, 0.5752], ["Ga", 0.1721, 0.8328, 0.576], ["Ga", 0.0056, 0.0026, 0.5757], ["Ga", 0.1685, 0.3304, 0.5751], ["Ga", 0.3348, 0.6675, 0.5744], ["Ga", 0.3358, 0.1654, 0.5751], ["Ga", 0.5066, 0.4995, 0.5742], ["Ga", 0.6702, 0.8313, 0.5758], ["Ga", 0.5042, 0.0006, 0.5759], ["Ga", 0.6711, 0.3325, 0.5746], ["Ga", 0.8357, 0.6652, 0.5754], ["Ga", 0.8368, 0.1667, 0.5753], ["N", 0.1677, 0.6656, 0.5615], ["N", 0.337, 0.9996, 0.5625], ["N", 0.1703, 0.1665, 0.5616], ["N", 0.3366, 0.4987, 0.5627], ["N", 0.5042, 0.8333, 0.5623], ["N", 0.5035, 0.3312, 0.5617], ["N", 0.6711, 0.6669, 0.5616], ["N", 0.8368, 0.9997, 0.5628], ["N", 0.671, 0.1666, 0.5618], ["N", 0.837, 0.4999, 0.5621], ["N", 0.0034, 0.8338, 0.5631], ["N", 0.0033, 0.3333, 0.5622], ["Ga", 0.1665, 0.6666, 0.5219], ["Ga", 0.3339, 0.9998, 0.5224], ["Ga", 0.1671, 0.1666, 0.5219], ["Ga", 0.3336, 0.4997, 0.5223], ["Ga", 0.5009, 0.8336, 0.5223], ["Ga", 0.5003, 0.3328, 0.5219], ["Ga", 0.6675, 0.667, 0.5219], ["Ga", 0.8338, 0.9999, 0.5224], ["Ga", 0.6671, 0.1664, 0.5221], ["Ga", 0.8339, 0.5001, 0.5221], ["Ga", 0.0006, 0.8334, 0.5227], ["Ga", 0.0003, 0.3334, 0.5221], ["N", 0.0, 0.5, 0.5089], ["N", 0.1667, 0.8333, 0.5089], ["N", 0.0, 0.0, 0.5089], ["N", 0.1667, 0.3333, 0.5089], ["N", 0.3333, 0.6667, 0.5089], ["N", 0.3333, 0.1667, 0.5089], ["N", 0.5, 0.5, 0.5089], ["N", 0.6667, 0.8333, 0.5089], ["N", 0.5, 0.0, 0.5089], ["N", 0.6667, 0.3333, 0.5089], ["N", 0.8333, 0.6667, 0.5089], ["N", 0.8333, 0.1667, 0.5089], ["Ga", 0.0, 0.5, 0.4688], ["Ga", 0.1667, 0.8333, 0.4688], ["Ga", 0.0, 0.0, 0.4688], ["Ga", 0.1667, 0.3333, 0.4688], ["Ga", 0.3333, 0.6667, 0.4688], ["Ga", 0.3333, 0.1667, 0.4688], ["Ga", 0.5, 0.5, 0.4688], ["Ga", 0.6667, 0.8333, 0.4688], ["Ga", 0.5, 0.0, 0.4688], ["Ga", 0.6667, 0.3333, 0.4688], ["Ga", 0.8333, 0.6667, 0.4688], ["Ga", 0.8333, 0.1667, 0.4688], ["N", 0.1667, 0.6667, 0.4557], ["N", 0.3333, 1.0, 0.4557], ["N", 0.1667, 0.1667, 0.4557], ["N", 0.3333, 0.5, 0.4557], ["N", 0.5, 0.8333, 0.4557], ["N", 0.5, 0.3333, 0.4557], ["N", 0.6667, 0.6667, 0.4557], ["N", 0.8333, 1.0, 0.4557], ["N", 0.6667, 0.1667, 0.4557], ["N", 0.8333, 0.5, 0.4557], ["N", 0.0, 0.8333, 0.4557], ["N", 1.0, 0.3333, 0.4557], ["Ga", 0.1667, 0.6667, 0.4155], ["Ga", 0.3333, 1.0, 0.4155], ["Ga", 0.1667, 0.1667, 0.4155], ["Ga", 0.3333, 0.5, 0.4155], ["Ga", 0.5, 0.8333, 0.4155], ["Ga", 0.5, 0.3333, 0.4155], ["Ga", 0.6667, 0.6667, 0.4155], ["Ga", 0.8333, 1.0, 0.4155], ["Ga", 0.6667, 0.1667, 0.4155], ["Ga", 0.8333, 0.5, 0.4155], ["Ga", 0.0, 0.8333, 0.4155], ["Ga", 1.0, 0.3333, 0.4155], ["N", 0.0, 0.5, 0.4024], ["N", 0.1667, 0.8333, 0.4024], ["N", 0.0, 0.0, 0.4024], ["N", 0.1667, 0.3333, 0.4024], ["N", 0.3333, 0.6667, 0.4024], ["N", 0.3333, 0.1667, 0.4024], ["N", 0.5, 0.5, 0.4024], ["N", 0.6667, 0.8333, 0.4024], ["N", 0.5, 0.0, 0.4024], ["N", 0.6667, 0.3333, 0.4024], ["N", 0.8333, 0.6667, 0.4024], ["N", 0.8333, 0.1667, 0.4024], ["Ga", 0.0, 0.5, 0.3623], ["Ga", 0.1667, 0.8333, 0.3623], ["Ga", 0.0, 0.0, 0.3623], ["Ga", 0.1667, 0.3333, 0.3623], ["Ga", 0.3333, 0.6667, 0.3623], ["Ga", 0.3333, 0.1667, 0.3623], ["Ga", 0.5, 0.5, 0.3623], ["Ga", 0.6667, 0.8333, 0.3623], ["Ga", 0.5, 0.0, 0.3623], ["Ga", 0.6667, 0.3333, 0.3623], ["Ga", 0.8333, 0.6667, 0.3623], ["Ga", 0.8333, 0.1667, 0.3623], ["N", 0.1667, 0.6667, 0.3492], ["N", 0.3333, 1.0, 0.3492], ["N", 0.1667, 0.1667, 0.3492], ["N", 0.3333, 0.5, 0.3492], ["N", 0.5, 0.8333, 0.3492], ["N", 0.5, 0.3333, 0.3492], ["N", 0.6667, 0.6667, 0.3492], ["N", 0.8333, 1.0, 0.3492], ["N", 0.6667, 0.1667, 0.3492], ["N", 0.8333, 0.5, 0.3492], ["N", 0.0, 0.8333, 0.3492], ["N", 1.0, 0.3333, 0.3492], ["H", 0.3333, 1.0, 0.3282], ["H", 0.1667, 0.1667, 0.3282], ["H", 0.3333, 0.5, 0.3282], ["H", 0.5, 0.8333, 0.3282], ["H", 0.6667, 0.6667, 0.3282], ["H", 0.6667, 0.1667, 0.3282], ["H", 0.8333, 0.5, 0.3282], ["H", 0.0, 0.8333, 0.3282], ["H", 1.0, 0.3333, 0.3282], ["Ga", 0.0112, 0.5021, 0.9953], ["Ga", 0.168, 0.8321, 0.9962], ["Ga", 0.9948, 0.9925, 0.0], ["Ga", 0.1817, 0.3304, 0.0027], ["Ga", 0.3401, 0.6694, 0.9991], ["Ga", 0.3202, 0.1782, 0.9992], ["Ga", 0.4957, 0.4987, 0.0072], ["Ga", 0.6689, 0.8445, 0.0007], ["Ga", 0.4988, 0.0085, 0.9971], ["Ga", 0.6721, 0.3338, 0.0061], ["Ga", 0.8271, 0.6689, 0.9958], ["Ga", 0.8425, 0.1695, 0.998], ["N", 0.172, 0.6691, 0.0119], ["N", 0.3301, 0.0092, 0.0104], ["N", 0.155, 0.1555, 0.0164], ["N", 0.3343, 0.5028, 0.0158], ["N", 0.4998, 0.8422, 0.0127], ["N", 0.5016, 0.3326, 0.0128], ["N", 0.6637, 0.6683, 0.0126], ["N", 0.8356, 0.0032, 0.0143], ["N", 0.672, 0.1678, 0.0129], ["N", 0.838, 0.5045, 0.0104], ["N", 0.997, 0.8248, 0.0116], ["N", 0.0109, 0.3378, 0.0115], ["Ga", 0.1673, 0.6673, 0.0519], ["Ga", 0.332, 0.0002, 0.0516], ["Ga", 0.1646, 0.1644, 0.0548], ["Ga", 0.3316, 0.501, 0.0551], ["Ga", 0.4995, 0.8345, 0.0526], ["Ga", 0.4988, 0.3312, 0.0546], ["Ga", 0.669, 0.6693, 0.0535], ["Ga", 0.8348, 0.0014, 0.0534], ["Ga", 0.6673, 0.1639, 0.0533], ["Ga", 0.8373, 0.5037, 0.0524], ["Ga", 0.0007, 0.8326, 0.0519], ["Ga", 0.0009, 0.3342, 0.0521], ["N", 0.0, 0.5, 0.0664], ["N", 0.1667, 0.8333, 0.0664], ["N", 0.0, 0.0, 0.0664], ["N", 0.1667, 0.3333, 0.0664], ["N", 0.3333, 0.6667, 0.0664], ["N", 0.3333, 0.1667, 0.0664], ["N", 0.5, 0.5, 0.0664], ["N", 0.6667, 0.8333, 0.0664], ["N", 0.5, 0.0, 0.0664], ["N", 0.6667, 0.3333, 0.0664], ["N", 0.8333, 0.6667, 0.0664], ["N", 0.8333, 0.1667, 0.0664], ["Ga", 0.0, 0.5, 0.1065], ["Ga", 0.1667, 0.8333, 0.1065], ["Ga", 0.0, 0.0, 0.1065], ["Ga", 0.1667, 0.3333, 0.1065], ["Ga", 0.3333, 0.6667, 0.1065], ["Ga", 0.3333, 0.1667, 0.1065], ["Ga", 0.5, 0.5, 0.1065], ["Ga", 0.6667, 0.8333, 0.1065], ["Ga", 0.5, 0.0, 0.1065], ["Ga", 0.6667, 0.3333, 0.1065], ["Ga", 0.8333, 0.6667, 0.1065], ["Ga", 0.8333, 0.1667, 0.1065], ["N", 0.1667, 0.6667, 0.1196], ["N", 0.3333, 1.0, 0.1196], ["N", 0.1667, 0.1667, 0.1196], ["N", 0.3333, 0.5, 0.1196], ["N", 0.5, 0.8333, 0.1196], ["N", 0.5, 0.3333, 0.1196], ["N", 0.6667, 0.6667, 0.1196], ["N", 0.8333, 1.0, 0.1196], ["N", 0.6667, 0.1667, 0.1196], ["N", 0.8333, 0.5, 0.1196], ["N", 0.0, 0.8333, 0.1196], ["N", 1.0, 0.3333, 0.1196], ["Ga", 0.1667, 0.6667, 0.1598], ["Ga", 0.3333, 1.0, 0.1598], ["Ga", 0.1667, 0.1667, 0.1598], ["Ga", 0.3333, 0.5, 0.1598], ["Ga", 0.5, 0.8333, 0.1598], ["Ga", 0.5, 0.3333, 0.1598], ["Ga", 0.6667, 0.6667, 0.1598], ["Ga", 0.8333, 1.0, 0.1598], ["Ga", 0.6667, 0.1667, 0.1598], ["Ga", 0.8333, 0.5, 0.1598], ["Ga", 0.0, 0.8333, 0.1598], ["Ga", 1.0, 0.3333, 0.1598], ["N", 0.0, 0.5, 0.1729], ["N", 0.1667, 0.8333, 0.1729], ["N", 0.0, 0.0, 0.1729], ["N", 0.1667, 0.3333, 0.1729], ["N", 0.3333, 0.6667, 0.1729], ["N", 0.3333, 0.1667, 0.1729], ["N", 0.5, 0.5, 0.1729], ["N", 0.6667, 0.8333, 0.1729], ["N", 0.5, 0.0, 0.1729], ["N", 0.6667, 0.3333, 0.1729], ["N", 0.8333, 0.6667, 0.1729], ["N", 0.8333, 0.1667, 0.1729], ["Ga", 0.0, 0.5, 0.213], ["Ga", 0.1667, 0.8333, 0.213], ["Ga", 0.0, 0.0, 0.213], ["Ga", 0.1667, 0.3333, 0.213], ["Ga", 0.3333, 0.6667, 0.213], ["Ga", 0.3333, 0.1667, 0.213], ["Ga", 0.5, 0.5, 0.213], ["Ga", 0.6667, 0.8333, 0.213], ["Ga", 0.5, 0.0, 0.213], ["Ga", 0.6667, 0.3333, 0.213], ["Ga", 0.8333, 0.6667, 0.213], ["Ga", 0.8333, 0.1667, 0.213], ["N", 0.1667, 0.6667, 0.2261], ["N", 0.3333, 1.0, 0.2261], ["N", 0.1667, 0.1667, 0.2261], ["N", 0.3333, 0.5, 0.2261], ["N", 0.5, 0.8333, 0.2261], ["N", 0.5, 0.3333, 0.2261], ["N", 0.6667, 0.6667, 0.2261], ["N", 0.8333, 1.0, 0.2261], ["N", 0.6667, 0.1667, 0.2261], ["N", 0.8333, 0.5, 0.2261], ["N", 0.0, 0.8333, 0.2261], ["N", 1.0, 0.3333, 0.2261], ["H", 0.3333, 1.0, 0.247], ["H", 0.1667, 0.1667, 0.247], ["H", 0.3333, 0.5, 0.247], ["H", 0.5, 0.8333, 0.247], ["H", 0.6667, 0.6667, 0.247], ["H", 0.6667, 0.1667, 0.247], ["H", 0.8333, 0.5, 0.247], ["H", 0.0, 0.8333, 0.247], ["H", 1.0, 0.3333, 0.247], ["Sc", 0.1754, 0.6714, 0.6373], ["O", 0.9662, 0.0734, 0.911], ["Ca", 0.0653, 0.2028, 0.9469], ["O", 0.7023, 0.9588, 0.7322], ["Ca", 0.0133, 0.8367, 0.6355], ["O", 0.1766, 0.5913, 0.8388], ["O", 0.0404, 0.2003, 0.665], ["Ca", 0.5046, 0.8316, 0.6373], ["O", 0.7945, 0.6717, 0.9582], ["O", 0.8433, 0.4391, 0.8343], ["O", 0.8442, 0.1753, 0.6137], ["O", 0.0174, 0.0854, 0.7957], ["Sc", 0.8522, 0.0974, 0.8203], ["Ca", 0.9787, 0.6721, 0.9374], ["Sc", 0.7218, 0.1035, 0.7625], ["Sc", 0.2562, 0.1112, 0.712], ["Ca", 0.5318, 0.8004, 0.8812], ["O", 0.1951, 0.9562, 0.7995], ["Ca", 0.3709, 0.9161, 0.746], ["O", 0.0296, 0.2778, 0.8358], ["O", 0.3229, 0.8064, 0.6621], ["O", 0.6709, 0.8172, 0.9133], ["Sc", 0.6931, 0.7658, 0.8186], ["O", 0.0248, 0.0184, 0.6137], ["O", 0.8607, 0.1735, 0.9613], ["Sc", 0.5077, 0.3251, 0.6343], ["O", 0.5249, 0.1788, 0.6574], ["Sc", 0.0662, 0.008, 0.8882], ["O", 0.2847, 0.2962, 0.9731], ["O", 0.6634, 0.4888, 0.6583], ["O", 0.181, 0.8194, 0.9587], ["Sc", 0.676, 0.6625, 0.6381], ["Ca", 0.6775, 0.7771, 0.7587], ["Sc", 0.0059, 0.3343, 0.6361], ["Sc", 0.0246, 0.9417, 0.8234], ["O", 0.5238, 0.4982, 0.6119], ["O", 0.2777, 0.0537, 0.7496], ["O", 0.0688, 0.6425, 0.8962], ["Ca", 0.9626, 0.7836, 0.6966], ["O", 0.0284, 0.517, 0.9585], ["Ca", 0.9989, 0.4269, 0.7562], ["O", 0.3401, 0.8845, 0.8411], ["O", 0.01, 0.7548, 0.8348], ["Ca", 0.8458, 0.0009, 0.6398], ["O", 0.6925, 0.8595, 0.9641], ["O", 0.528, 0.5982, 0.7868], ["O", 0.1621, 0.4893, 0.6605], ["O", 0.6922, 0.5946, 0.8332], ["O", 0.3457, 0.4175, 0.8328], ["O", 0.697, 0.9434, 0.7918], ["Sc", 0.5291, 0.4619, 0.6929], ["Sc", 0.1984, 0.3627, 0.6866], ["O", 0.8502, 0.7716, 0.7874], ["Ca", 0.3475, 0.5048, 0.6326], ["O", 0.3496, 0.796, 0.7874], ["O", 0.3757, 0.6387, 0.964], ["O", 0.5312, 0.7763, 0.8345], ["Ca", 0.6312, 0.1929, 0.6991], ["Ca", 0.6459, 0.8131, 0.6933], ["O", 0.8454, 0.9271, 0.8391], ["O", 0.3868, 0.8733, 0.9008], ["O", 0.0022, 0.4958, 0.6139], ["O", 0.9481, 0.612, 0.7249], ["Ca", 0.3423, 0.4356, 0.754], ["Ca", 0.5627, 0.654, 0.9452], ["Sc", 0.5156, 0.9291, 0.8148], ["O", 0.0233, 0.5912, 0.7914], ["Sc", 0.3488, 0.9932, 0.6634], ["Ca", 0.0483, 0.9524, 0.7632], ["O", 0.1796, 0.0158, 0.6664], ["Ca", 0.3554, 0.0856, 0.8588], ["O", 0.8329, 0.6536, 0.6136], ["Ca", 0.8926, 0.6355, 0.8713], ["Ca", 0.9112, 0.1304, 0.7095], ["O", 0.6794, 0.0175, 0.6652], ["Ca", 0.6726, 0.017, 0.9392], ["Sc", 0.8525, 0.602, 0.8074], ["O", 0.5194, 0.6457, 0.6631], ["O", 0.1584, 0.3182, 0.6134], ["Sc", 0.8363, 0.4969, 0.6378], ["O", 0.1701, 0.4196, 0.7855], ["O", 0.3861, 0.0251, 0.7037], ["O", 0.8228, 0.8151, 0.665], ["O", 0.3459, 0.2911, 0.7847], ["O", 0.6888, 0.4322, 0.7882], ["O", 0.5388, 0.0855, 0.7766], ["O", 0.844, 0.3363, 0.6596], ["Ca", 0.2331, 0.6496, 0.9349], ["O", 0.5279, 0.012, 0.613], ["O", 0.6735, 0.1014, 0.833], ["Sc", 0.1777, 0.2706, 0.8093], ["O", 0.6786, 0.8196, 0.6136], ["Sc", 0.0128, 0.4385, 0.8186], ["O", 0.4901, 0.2315, 0.8228], ["O", 0.6778, 0.3325, 0.613], ["O", 0.9411, 0.8105, 0.9038], ["O", 0.5126, 0.0446, 0.9606], ["Sc", 0.184, 0.1666, 0.6378], ["Sc", 0.5179, 0.4351, 0.8119], ["O", 0.8508, 0.2576, 0.7912], ["O", 0.3238, 0.3263, 0.7131], ["Sc", 0.2414, 0.7241, 0.8751], ["O", 0.2587, 0.0825, 0.8995], ["O", 0.596, 0.3588, 0.7127], ["O", 0.0424, 0.0061, 0.7189], ["O", 0.8084, 0.2459, 0.7319], ["O", 0.999, 0.6504, 0.6608], ["O", 0.007, 0.9937, 0.9627], ["Sc", 0.6749, 0.1609, 0.6364], ["Ca", 0.9914, 0.4921, 0.6935], ["Sc", 0.3739, 0.1278, 0.787], ["Sc", 0.1859, 0.7717, 0.8126], ["Ca", 0.7324, 0.5054, 0.7431], ["Ca", 0.2101, 0.412, 0.8669], ["O", 0.6202, 0.6263, 0.7212], ["O", 0.3375, 0.1788, 0.613], ["Sc", 0.6902, 0.2741, 0.8137], ["Sc", 0.8561, 0.8795, 0.934], ["Ca", 0.3322, 0.9919, 0.932], ["O", 0.1754, 0.8208, 0.6134], ["Ca", 0.3514, 0.6066, 0.8098], ["O", 0.0963, 0.3814, 0.7175], ["O", 0.3241, 0.6678, 0.6119], ["O", 0.3167, 0.6023, 0.8915], ["O", 0.1497, 0.0857, 0.8488], ["O", 0.3502, 0.3347, 0.6594]]}, "structure_after_r2scan": {"lattice_angstrom": [[9.567, 5.524, 0.0], [-9.567, 5.524, 0.0], [0.0, 0.0, 48.772]], "sites_fractional": [["Ga", 0.0007, 0.5018, 0.575], ["Ga", 0.1687, 0.8342, 0.5766], ["Ga", 0.0025, 0.0027, 0.5757], ["Ga", 0.1653, 0.3312, 0.5748], ["Ga", 0.3314, 0.6691, 0.5744], ["Ga", 0.333, 0.1657, 0.5752], ["Ga", 0.5037, 0.5003, 0.5741], ["Ga", 0.6668, 0.8321, 0.5755], ["Ga", 0.5019, 0.0022, 0.576], ["Ga", 0.6682, 0.3333, 0.5747], ["Ga", 0.8333, 0.6668, 0.5755], ["Ga", 0.8335, 0.1677, 0.5752], ["N", 0.1649, 0.6676, 0.5617], ["N", 0.3343, 0.0, 0.5627], ["N", 0.1678, 0.1671, 0.5617], ["N", 0.3339, 0.5002, 0.5627], ["N", 0.5011, 0.8347, 0.5623], ["N", 0.5009, 0.3318, 0.5619], ["N", 0.6687, 0.6677, 0.5616], ["N", 0.8343, 0.0008, 0.5628], ["N", 0.6683, 0.1677, 0.5619], ["N", 0.834, 0.5009, 0.5622], ["N", 0.001, 0.8345, 0.563], ["N", 0.0003, 0.3346, 0.5622], ["Ga", 0.1663, 0.6671, 0.522], ["Ga", 0.3335, 0.9998, 0.5226], ["Ga", 0.1669, 0.1667, 0.522], ["Ga", 0.3333, 0.5001, 0.5223], ["Ga", 0.5005, 0.834, 0.5223], ["Ga", 0.5001, 0.3328, 0.522], ["Ga", 0.6675, 0.6673, 0.5219], ["Ga", 0.8336, 0.0002, 0.5225], ["Ga", 0.6668, 0.1666, 0.5221], ["Ga", 0.8335, 0.5004, 0.5222], ["Ga", 0.0004, 0.8336, 0.5227], ["Ga", 1.0, 0.3336, 0.5221], ["N", 0.0, 0.5, 0.5089], ["N", 0.1667, 0.8333, 0.5089], ["N", 0.0, 0.0, 0.5089], ["N", 0.1667, 0.3333, 0.5089], ["N", 0.3333, 0.6667, 0.5089], ["N", 0.3333, 0.1667, 0.5089], ["N", 0.5, 0.5, 0.5089], ["N", 0.6667, 0.8333, 0.5089], ["N", 0.5, 0.0, 0.5089], ["N", 0.6667, 0.3333, 0.5089], ["N", 0.8333, 0.6667, 0.5089], ["N", 0.8333, 0.1667, 0.5089], ["Ga", 0.0, 0.5, 0.4688], ["Ga", 0.1667, 0.8333, 0.4688], ["Ga", 0.0, 0.0, 0.4688], ["Ga", 0.1667, 0.3333, 0.4688], ["Ga", 0.3333, 0.6667, 0.4688], ["Ga", 0.3333, 0.1667, 0.4688], ["Ga", 0.5, 0.5, 0.4688], ["Ga", 0.6667, 0.8333, 0.4688], ["Ga", 0.5, 0.0, 0.4688], ["Ga", 0.6667, 0.3333, 0.4688], ["Ga", 0.8333, 0.6667, 0.4688], ["Ga", 0.8333, 0.1667, 0.4688], ["N", 0.1667, 0.6667, 0.4557], ["N", 0.3333, 1.0, 0.4557], ["N", 0.1667, 0.1667, 0.4557], ["N", 0.3333, 0.5, 0.4557], ["N", 0.5, 0.8333, 0.4557], ["N", 0.5, 0.3333, 0.4557], ["N", 0.6667, 0.6667, 0.4557], ["N", 0.8333, 1.0, 0.4557], ["N", 0.6667, 0.1667, 0.4557], ["N", 0.8333, 0.5, 0.4557], ["N", 0.0, 0.8333, 0.4557], ["N", 1.0, 0.3333, 0.4557], ["Ga", 0.1667, 0.6667, 0.4155], ["Ga", 0.3333, 1.0, 0.4155], ["Ga", 0.1667, 0.1667, 0.4155], ["Ga", 0.3333, 0.5, 0.4155], ["Ga", 0.5, 0.8333, 0.4155], ["Ga", 0.5, 0.3333, 0.4155], ["Ga", 0.6667, 0.6667, 0.4155], ["Ga", 0.8333, 1.0, 0.4155], ["Ga", 0.6667, 0.1667, 0.4155], ["Ga", 0.8333, 0.5, 0.4155], ["Ga", 0.0, 0.8333, 0.4155], ["Ga", 1.0, 0.3333, 0.4155], ["N", 0.0, 0.5, 0.4024], ["N", 0.1667, 0.8333, 0.4024], ["N", 0.0, 0.0, 0.4024], ["N", 0.1667, 0.3333, 0.4024], ["N", 0.3333, 0.6667, 0.4024], ["N", 0.3333, 0.1667, 0.4024], ["N", 0.5, 0.5, 0.4024], ["N", 0.6667, 0.8333, 0.4024], ["N", 0.5, 0.0, 0.4024], ["N", 0.6667, 0.3333, 0.4024], ["N", 0.8333, 0.6667, 0.4024], ["N", 0.8333, 0.1667, 0.4024], ["Ga", 0.0, 0.5, 0.3623], ["Ga", 0.1667, 0.8333, 0.3623], ["Ga", 0.0, 0.0, 0.3623], ["Ga", 0.1667, 0.3333, 0.3623], ["Ga", 0.3333, 0.6667, 0.3623], ["Ga", 0.3333, 0.1667, 0.3623], ["Ga", 0.5, 0.5, 0.3623], ["Ga", 0.6667, 0.8333, 0.3623], ["Ga", 0.5, 0.0, 0.3623], ["Ga", 0.6667, 0.3333, 0.3623], ["Ga", 0.8333, 0.6667, 0.3623], ["Ga", 0.8333, 0.1667, 0.3623], ["N", 0.1667, 0.6667, 0.3492], ["N", 0.3333, 1.0, 0.3492], ["N", 0.1667, 0.1667, 0.3492], ["N", 0.3333, 0.5, 0.3492], ["N", 0.5, 0.8333, 0.3492], ["N", 0.5, 0.3333, 0.3492], ["N", 0.6667, 0.6667, 0.3492], ["N", 0.8333, 1.0, 0.3492], ["N", 0.6667, 0.1667, 0.3492], ["N", 0.8333, 0.5, 0.3492], ["N", 0.0, 0.8333, 0.3492], ["N", 1.0, 0.3333, 0.3492], ["H", 0.3333, 1.0, 0.3282], ["H", 0.1667, 0.1667, 0.3282], ["H", 0.3333, 0.5, 0.3282], ["H", 0.5, 0.8333, 0.3282], ["H", 0.6667, 0.6667, 0.3282], ["H", 0.6667, 0.1667, 0.3282], ["H", 0.8333, 0.5, 0.3282], ["H", 0.0, 0.8333, 0.3282], ["H", 1.0, 0.3333, 0.3282], ["Ga", 0.0106, 0.5002, 0.9955], ["Ga", 0.1673, 0.8307, 0.9961], ["Ga", 0.9936, 0.9901, 0.0003], ["Ga", 0.1806, 0.3289, 0.0021], ["Ga", 0.3379, 0.6671, 0.9988], ["Ga", 0.3186, 0.1771, 0.9988], ["Ga", 0.4967, 0.4988, 0.008], ["Ga", 0.6677, 0.8422, 0.001], ["Ga", 0.4976, 0.0058, 0.9965], ["Ga", 0.6707, 0.3321, 0.006], ["Ga", 0.8267, 0.6662, 0.9968], ["Ga", 0.8405, 0.1673, 0.998], ["N", 0.1711, 0.6678, 0.012], ["N", 0.3299, 0.0084, 0.01], ["N", 0.1541, 0.1545, 0.0163], ["N", 0.3333, 0.5008, 0.0157], ["N", 0.4982, 0.8397, 0.0126], ["N", 0.5004, 0.3312, 0.0128], ["N", 0.6643, 0.6677, 0.0133], ["N", 0.8346, 0.0015, 0.0144], ["N", 0.6702, 0.1657, 0.0127], ["N", 0.8373, 0.502, 0.0109], ["N", 0.997, 0.8234, 0.012], ["N", 0.0098, 0.3355, 0.0115], ["Ga", 0.1672, 0.6672, 0.0518], ["Ga", 0.332, 0.0002, 0.0513], ["Ga", 0.1644, 0.1645, 0.0546], ["Ga", 0.331, 0.5008, 0.0549], ["Ga", 0.4991, 0.8343, 0.0524], ["Ga", 0.4986, 0.3307, 0.0546], ["Ga", 0.6693, 0.6696, 0.0538], ["Ga", 0.8348, 0.0013, 0.0533], ["Ga", 0.6671, 0.1634, 0.0531], ["Ga", 0.8373, 0.5033, 0.0525], ["Ga", 0.0009, 0.8325, 0.052], ["Ga", 0.0011, 0.3339, 0.0519], ["N", 0.0, 0.5, 0.0664], ["N", 0.1667, 0.8333, 0.0664], ["N", 0.0, 0.0, 0.0664], ["N", 0.1667, 0.3333, 0.0664], ["N", 0.3333, 0.6667, 0.0664], ["N", 0.3333, 0.1667, 0.0664], ["N", 0.5, 0.5, 0.0664], ["N", 0.6667, 0.8333, 0.0664], ["N", 0.5, 0.0, 0.0664], ["N", 0.6667, 0.3333, 0.0664], ["N", 0.8333, 0.6667, 0.0664], ["N", 0.8333, 0.1667, 0.0664], ["Ga", 0.0, 0.5, 0.1065], ["Ga", 0.1667, 0.8333, 0.1065], ["Ga", 0.0, 0.0, 0.1065], ["Ga", 0.1667, 0.3333, 0.1065], ["Ga", 0.3333, 0.6667, 0.1065], ["Ga", 0.3333, 0.1667, 0.1065], ["Ga", 0.5, 0.5, 0.1065], ["Ga", 0.6667, 0.8333, 0.1065], ["Ga", 0.5, 0.0, 0.1065], ["Ga", 0.6667, 0.3333, 0.1065], ["Ga", 0.8333, 0.6667, 0.1065], ["Ga", 0.8333, 0.1667, 0.1065], ["N", 0.1667, 0.6667, 0.1196], ["N", 0.3333, 1.0, 0.1196], ["N", 0.1667, 0.1667, 0.1196], ["N", 0.3333, 0.5, 0.1196], ["N", 0.5, 0.8333, 0.1196], ["N", 0.5, 0.3333, 0.1196], ["N", 0.6667, 0.6667, 0.1196], ["N", 0.8333, 1.0, 0.1196], ["N", 0.6667, 0.1667, 0.1196], ["N", 0.8333, 0.5, 0.1196], ["N", 0.0, 0.8333, 0.1196], ["N", 1.0, 0.3333, 0.1196], ["Ga", 0.1667, 0.6667, 0.1598], ["Ga", 0.3333, 1.0, 0.1598], ["Ga", 0.1667, 0.1667, 0.1598], ["Ga", 0.3333, 0.5, 0.1598], ["Ga", 0.5, 0.8333, 0.1598], ["Ga", 0.5, 0.3333, 0.1598], ["Ga", 0.6667, 0.6667, 0.1598], ["Ga", 0.8333, 1.0, 0.1598], ["Ga", 0.6667, 0.1667, 0.1598], ["Ga", 0.8333, 0.5, 0.1598], ["Ga", 0.0, 0.8333, 0.1598], ["Ga", 1.0, 0.3333, 0.1598], ["N", 0.0, 0.5, 0.1729], ["N", 0.1667, 0.8333, 0.1729], ["N", 0.0, 0.0, 0.1729], ["N", 0.1667, 0.3333, 0.1729], ["N", 0.3333, 0.6667, 0.1729], ["N", 0.3333, 0.1667, 0.1729], ["N", 0.5, 0.5, 0.1729], ["N", 0.6667, 0.8333, 0.1729], ["N", 0.5, 0.0, 0.1729], ["N", 0.6667, 0.3333, 0.1729], ["N", 0.8333, 0.6667, 0.1729], ["N", 0.8333, 0.1667, 0.1729], ["Ga", 0.0, 0.5, 0.213], ["Ga", 0.1667, 0.8333, 0.213], ["Ga", 0.0, 0.0, 0.213], ["Ga", 0.1667, 0.3333, 0.213], ["Ga", 0.3333, 0.6667, 0.213], ["Ga", 0.3333, 0.1667, 0.213], ["Ga", 0.5, 0.5, 0.213], ["Ga", 0.6667, 0.8333, 0.213], ["Ga", 0.5, 0.0, 0.213], ["Ga", 0.6667, 0.3333, 0.213], ["Ga", 0.8333, 0.6667, 0.213], ["Ga", 0.8333, 0.1667, 0.213], ["N", 0.1667, 0.6667, 0.2261], ["N", 0.3333, 1.0, 0.2261], ["N", 0.1667, 0.1667, 0.2261], ["N", 0.3333, 0.5, 0.2261], ["N", 0.5, 0.8333, 0.2261], ["N", 0.5, 0.3333, 0.2261], ["N", 0.6667, 0.6667, 0.2261], ["N", 0.8333, 1.0, 0.2261], ["N", 0.6667, 0.1667, 0.2261], ["N", 0.8333, 0.5, 0.2261], ["N", 0.0, 0.8333, 0.2261], ["N", 1.0, 0.3333, 0.2261], ["H", 0.3333, 1.0, 0.247], ["H", 0.1667, 0.1667, 0.247], ["H", 0.3333, 0.5, 0.247], ["H", 0.5, 0.8333, 0.247], ["H", 0.6667, 0.6667, 0.247], ["H", 0.6667, 0.1667, 0.247], ["H", 0.8333, 0.5, 0.247], ["H", 0.0, 0.8333, 0.247], ["H", 1.0, 0.3333, 0.247], ["Sc", 0.1678, 0.6746, 0.6373], ["O", 0.9391, 0.0501, 0.9127], ["Ca", 0.0552, 0.1891, 0.9463], ["O", 0.6079, 0.922, 0.7326], ["Ca", 0.0043, 0.8391, 0.6377], ["O", 0.1218, 0.5676, 0.838], ["O", 0.0302, 0.2014, 0.664], ["Ca", 0.4956, 0.8351, 0.637], ["O", 0.7884, 0.6606, 0.9595], ["O", 0.7839, 0.4137, 0.8345], ["O", 0.8369, 0.1775, 0.6135], ["O", 0.9556, 0.0554, 0.7963], ["Sc", 0.7939, 0.0742, 0.8205], ["Ca", 0.9732, 0.6629, 0.938], ["Sc", 0.6713, 0.0765, 0.7624], ["Sc", 0.2122, 0.0845, 0.7108], ["Ca", 0.5143, 0.7646, 0.8807], ["O", 0.1321, 0.9312, 0.7998], ["Ca", 0.3474, 0.8985, 0.7431], ["O", 0.9722, 0.2526, 0.8354], ["O", 0.3147, 0.8102, 0.6621], ["O", 0.6512, 0.7885, 0.9142], ["Sc", 0.6364, 0.7463, 0.8165], ["O", 0.0171, 0.0179, 0.6136], ["O", 0.8539, 0.1649, 0.9614], ["Sc", 0.5001, 0.3263, 0.634], ["O", 0.5167, 0.1801, 0.6578], ["Sc", 0.0434, 0.9857, 0.8905], ["O", 0.2795, 0.2909, 0.9725], ["O", 0.6566, 0.4922, 0.6585], ["O", 0.1761, 0.8142, 0.9588], ["Sc", 0.6661, 0.6649, 0.6373], ["Ca", 0.6148, 0.7474, 0.7567], ["Sc", 0.9988, 0.3375, 0.6353], ["Sc", 0.9674, 0.9184, 0.8248], ["O", 0.5158, 0.4979, 0.6118], ["O", 0.223, 0.0091, 0.748], ["O", 0.0597, 0.6321, 0.8965], ["Ca", 0.8889, 0.7394, 0.6986], ["O", 0.0244, 0.5098, 0.9587], ["Ca", 0.9483, 0.4112, 0.7548], ["O", 0.2841, 0.8628, 0.8403], ["O", 0.9479, 0.7288, 0.8345], ["Ca", 0.8372, 0.002, 0.6388], ["O", 0.6847, 0.8486, 0.9644], ["O", 0.4532, 0.5607, 0.7807], ["O", 0.1549, 0.4915, 0.6602], ["O", 0.618, 0.5664, 0.8297], ["O", 0.2846, 0.3897, 0.8297], ["O", 0.6426, 0.9181, 0.7913], ["Sc", 0.5196, 0.4597, 0.6915], ["Sc", 0.1856, 0.3581, 0.6856], ["O", 0.7854, 0.7396, 0.7854], ["Ca", 0.3399, 0.5074, 0.6322], ["O", 0.2924, 0.7767, 0.7868], ["O", 0.3664, 0.6328, 0.9637], ["O", 0.4692, 0.7481, 0.8332], ["Ca", 0.6037, 0.1818, 0.7007], ["Ca", 0.6275, 0.8167, 0.6923], ["O", 0.7814, 0.8993, 0.839], ["O", 0.374, 0.8477, 0.9], ["O", 0.9961, 0.4997, 0.6137], ["O", 0.9151, 0.5807, 0.7257], ["Ca", 0.2621, 0.3937, 0.7514], ["Ca", 0.5509, 0.6368, 0.9468], ["Sc", 0.4577, 0.9046, 0.8143], ["O", 0.9618, 0.5664, 0.7915], ["Sc", 0.3359, 0.9967, 0.6626], ["Ca", 0.9936, 0.9266, 0.7629], ["O", 0.1694, 0.0242, 0.6663], ["Ca", 0.3126, 0.0686, 0.8566], ["O", 0.8268, 0.6569, 0.6137], ["Ca", 0.8787, 0.6117, 0.8728], ["Ca", 0.8915, 0.1314, 0.706], ["O", 0.678, 0.0235, 0.6661], ["Ca", 0.6704, 0.0058, 0.9379], ["Sc", 0.7884, 0.5758, 0.8085], ["O", 0.5082, 0.6476, 0.6626], ["O", 0.1523, 0.3206, 0.613], ["Sc", 0.8292, 0.4998, 0.6373], ["O", 0.1048, 0.393, 0.7846], ["O", 0.362, 0.0232, 0.7031], ["O", 0.808, 0.8153, 0.6636], ["O", 0.2735, 0.2513, 0.7819], ["O", 0.632, 0.4069, 0.7874], ["O", 0.4925, 0.0678, 0.7768], ["O", 0.8396, 0.3399, 0.6589], ["Ca", 0.2259, 0.6347, 0.9325], ["O", 0.5234, 0.0164, 0.6132], ["O", 0.6141, 0.0768, 0.8329], ["Sc", 0.1161, 0.2459, 0.8072], ["O", 0.6681, 0.8209, 0.6132], ["Sc", 0.9523, 0.4126, 0.8177], ["O", 0.4294, 0.2061, 0.8201], ["O", 0.6706, 0.334, 0.6132], ["O", 0.922, 0.7882, 0.905], ["O", 0.5101, 0.0348, 0.9598], ["Sc", 0.176, 0.1687, 0.6369], ["Sc", 0.4548, 0.4073, 0.8078], ["O", 0.7947, 0.2337, 0.7917], ["O", 0.2932, 0.3025, 0.7123], ["Sc", 0.2261, 0.7094, 0.8731], ["O", 0.2394, 0.0629, 0.9001], ["O", 0.5798, 0.3577, 0.7127], ["O", 0.9926, 0.988, 0.7181], ["O", 0.7785, 0.2163, 0.732], ["O", 0.9868, 0.6503, 0.6614], ["O", 0.9977, 0.9832, 0.9632], ["Sc", 0.6696, 0.1648, 0.6371], ["Ca", 0.986, 0.4949, 0.6924], ["Sc", 0.3119, 0.0935, 0.785], ["Sc", 0.1256, 0.7467, 0.8116], ["Ca", 0.7028, 0.5012, 0.7448], ["Ca", 0.1588, 0.3904, 0.8646], ["O", 0.6409, 0.6402, 0.7172], ["O", 0.3316, 0.1786, 0.6131], ["Sc", 0.6298, 0.2473, 0.8119], ["Sc", 0.8397, 0.8588, 0.9356], ["Ca", 0.3293, 0.9762, 0.9303], ["O", 0.167, 0.8255, 0.6142], ["Ca", 0.292, 0.5818, 0.8067], ["O", 0.0804, 0.3752, 0.7173], ["O", 0.317, 0.6715, 0.6119], ["O", 0.2912, 0.5763, 0.8889], ["O", 0.0967, 0.0521, 0.8512], ["O", 0.3437, 0.3394, 0.6589]]}, "definitions": "The barrier for holes is the channel's valence edge less the insulator's, and that for electrons is the insulator's conduction edge less the channel's. By our own rule, the glass's valence edge passes over one filled level for every 20 anions, which in oxides usually puts it 0.2 to 0.7 eV under the highest, and with nitrogen can put it further. Its conduction edge passes over up to as many empty levels that are spread over fewer than ten atoms.", "run_times": ["r²SCAN and HSE06 on the channel's crystal (4 atoms): 11 s on 16 vCPUs (Intel Xeon).", "melt, quench and vibrations of the glass with PET-MAD, 6 runs (108 atoms): 1,427 to 1,481 s each on 4 vCPUs (Intel Xeon).", "r²SCAN relaxation of the glass in the DFT code, 6 runs (108 atoms): 115 to 456 s each on 16 vCPUs (AMD EPYC).", "levels of the glass in the DFT code, once with HSE06 and twice with dielectric-dependent PBE0, 6 runs (108 atoms): 247 to 586 s each on 16 vCPUs (AMD EPYC, Intel Xeon).", "melt and quench of the insulator on the channel with PET-MAD, 10 runs (294 atoms): 735 to 2,307 s each on 16 vCPUs (AMD EPYC, Intel Xeon).", "r²SCAN relaxation of the stack in the DFT code, 10 runs (384 atoms): 409 to 1,208 s each on 16 vCPUs (AMD EPYC, Intel Xeon)."]}